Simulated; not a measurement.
{"formula": "La3Ni2", "space_group": "C2/m", "property": "magnetic ground state among collinear orders", "method": {"name": "r²SCAN", "program": "dft", "known_error": "On metals with no moment on V to Ni or in an f shell in our tests, it told rightly whether a magnet has a net moment or is an antiferromagnet in 4 of 7, gave moments to 7 of 18 that have no magnetic order, and made weak magnets' moments several times too large. Its competing phases and elements may have used any of our builds. Put on one zero, their energies agreed within 0.13 meV per atom in nine of ten, but about one magnetic run in fifty ended in another state."}, "notes": ["The moments are spins alone, and a site's is that within a sphere whose radius is about 0.4 of its atom's shortest bond.", "A label such as La1 counts that element's sites, in the structure's order.", "The polarisation is averaged over about 0.1 eV."], "caution": "Some of these results are doubtful; see the notes after them.", "structure": {"cell": {"a": 14.037, "b": 3.81, "c": 10.349, "beta": 109.83}, "sites": [["La", "4i", 0.1072, 0, 0.182], ["La", "4i", 0.3596, 0, 0.1328], ["La", "4i", 0.3713, 0, 0.4891], ["Ni", "4i", 0.0317, 0, 0.6414], ["Ni", "4i", 0.2388, 0, 0.7347]], "relaxed_in": "r²SCAN", "starting_structure": "a calculated one from the Open Quantum Materials Database"}, "values": {"magnetic_order": "ferromagnetic", "kind_of_order_is_decided_in_this_method": false, "net_moment_μB_per_formula_unit": 0.33, "magnetisation_T": 0.03, "site_moments_μB": {"La1": 0.05, "La2": 0.07}, "spin_polarisation_at_fermi_level_percent": 6, "list_of_orders": [{"order": "parallel spins", "energy_meV_per_magnetic_atom": 0}, {"order": "no moments", "energy_meV_per_magnetic_atom": 10.0}]}, "ground_state": {"method": "r²SCAN", "program": "dft", "energy_above_hull_meV_per_atom": 5}, "notes_on_the_results": {"notes": ["By their coarse meshes of k-points, the list's energies can be several meV off.", "The magnetic order is undecided, since a rougher run with opposed spins, which are slight within the atomic spheres, ended near or below parallel spins and wasn't followed up. The values are for the lowest of the other states. DFT often gives a metal weak moments that the real one lacks, so this one's may not be real.", "No state is clearly lower than this one, of those found from seven collinear starts. The list's distances and energies, per magnetic atom, are from rougher runs with fewer k-points, on the structure relaxed from parallel spins. With the two compared states relaxed and with the full k-points, the best other state lies 7.4 meV per magnetic atom higher. One rougher run, whose opposed spins are slight within the atomic spheres, ended 2.2 meV per magnetic atom above parallel spins, and isn't counted among the other states. So parallel spins may lead by less or not at all. The atoms that count as magnetic here are 2/3 of the La."]}}